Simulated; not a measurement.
{"formula": "Ac3Ni2GaO9", "space_group": "P-3m1", "property": "a calculation that gave no result", "of": {"calculation": "magnetocrystalline anisotropy", "settings": {"functional": "r2SCAN", "self-consistent": false}}, "method": {"name": "magnetocrystalline anisotropy, for the crystal as relaxed in r²SCAN+U (U = 2.4 eV on Ni)", "program": "dft"}, "notes": ["The remaining notes are on the crystal's structure and ground state.", "r²SCAN+U can choose the wrong magnetic order, or give one to a crystal that really has none."], "caution": "The crystal's structure or ground state is in some doubt; see the notes after the results.", "structure": {"cell": {"a": 5.546, "c": 6.778}, "sites": [["Ni", "2d", "1/3", "2/3", 0.3329], ["Ga", "1a", 0, 0, 0], ["Ac", "1b", 0, 0, 0.5], ["Ac", "2d", "1/3", "2/3", 0.8316], ["O", "3f", 0.5, 0, 0.5], ["O", "6i", 0.1665, 0.8335, 0.1672]], "relaxed_in": "r²SCAN+U (U = 2.4 eV on Ni)", "starting_structure": "a calculated one from the Alexandria database"}, "ground_state": {"method": "r²SCAN+U", "program": "dft", "energy_above_hull_meV_per_atom": 12, "magnetic_order": "ferromagnetic"}, "notes_on_the_results": {"notes": ["The anisotropy is not settled, since the spins' response to spin–orbit coupling could not be solved.", "The remaining notes are on the crystal's structure and ground state.", "The Ni ions lie on a symmetry axis and, by a rough count from the net moment, may have their d level partly filled, and no run started from a Jahn–Teller distortion that alternates from ion to ion. So r²SCAN+U could have missed a gap that needs such a distortion, or an order of the orbitals or charges.", "The ground state's Fermi level lies about 1.5 eV below a gap of about 0.5 eV, with 2 holes between them for every 15 atoms.", "The crystal comes out as a metal with its U, which suits insulators: a U favours moments, and an order of charges or orbitals that would open a gap can be missed."]}, "run_times": {"this_calculation": ["r²SCAN single point with force-theorem magnetic anisotropy, stopped by an error (15 atoms, 288 k-points, spin-polarised): 46 s on 16 vCPUs (Intel Xeon)."]}}